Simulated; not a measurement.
{"formula": "Ti3VN4", "space_group": "Pm-3m", "property": "Bader charges", "method": {"name": "r²SCAN, with Bader's analysis of the density", "program": "our DFT code", "known_error": "In our tests on over 100 crystals, our DFT code's and VASP's mean charges of an element differed by 0.01 e in the median, and by about 0.3 e at most, in perchlorates, where our DFT code's match a calculation with all the electrons."}, "notes": ["A Bader charge is not an oxidation state: in a salt it's usually smaller, and in an alloy it also counts how the atoms share the space.", "Our own script averages the atoms' charges, and gives any maximum of the density on a bond between two like atoms of a non-metal or metalloid to those atoms.", "Electrons between the atoms, as in an electride, count as an atom's unless the density has a maximum there.", "The remaining notes are on the crystal's structure and ground state.", "r²SCAN can give a metal moments that are too large, or that the real one lacks, and can choose the wrong order."], "structure": {"cell": {"a": 4.22}, "sites": [["Ti", "3c", 0, 0.5, 0.5], ["V", "1a", 0, 0, 0], ["N", "1b", 0.5, 0.5, 0.5], ["N", "3d", 0.5, 0, 0]], "relaxed_in": "r²SCAN", "starting_structure": "an ordered model of a disordered alloy, made by putting other elements into a structure from the Materials Project or the Crystallography Open Database and relaxing it with the learned potential PET-OMat"}, "values": {"mean_charges_e": {"Ti": 1.87, "V": 1.59, "N": -1.8}, "mean_basin_volumes_Å3": {"Ti": 7.6, "V": 8.0, "N": 11.1}}, "ground_state": {"method": "r²SCAN", "program": "our DFT code", "energy_above_hull_meV_per_atom": 1, "magnetic_order": "antiferromagnetic"}, "run_times": {"this_property": ["Our DFT code, r²SCAN single point with Bader charges (16 atoms, 9×9×9 k-mesh, spin-polarised): 15 s on 16 vCPUs (AMD EPYC)."]}}